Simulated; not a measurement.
{"formula": "Hf2NbTe2", "space_group": "I4/mmm", "property": "relaxed structure and formation energy", "method": {"name": "r²SCAN+rVV10", "program": "dft", "known_error": "On layered crystals in our tests, it missed measured formation enthalpies by 0.08 eV per atom and volumes by 1.9% on average. Its competing phases and elements may have used one too. Put on one zero, their energies agreed within 0.13 meV per atom in nine of ten, but about one magnetic run in fifty ended in another state."}, "notes": ["A learned potential took the relaxation's first steps, and DFT finished it. No distortion of lower symmetry was looked for, except any that an order of spins or orbitals brings, so the crystal may be unstable against one.", "The values with spin–orbit coupling rest on a further run, with no atom moved. All the others leave it out.", "The hull is built from a list of measured and predicted phases of these elements, in the same method. Most of those were relaxed by a learned potential and then loosely by DFT, which in a few left the potential's cell as it was.", "In our tests the cohesive energies of 22 transition metals missed by 0.4 eV per atom on average, and a compound carries its elements' errors in proportion.", "The states at the Fermi level are averaged over about 0.1 eV.", "The formation energy is relative to hcp Hf, bcc Nb and trigonal Te.", "Our list of phases has no other structure of this formula, so none was compared."], "values": {"formation_energy_eV_per_atom": -0.69, "energy_above_hull_meV_per_atom": 0, "cohesive_energy_eV_per_atom": 5.72, "band_gap_eV": 0.0, "states_at_fermi_level_per_eV_per_atom": 0.43, "unenhanced_sommerfeld_coefficient_mJ_per_K2_per_mol_of_atoms": 1.0, "density_g_per_cm3": 9.75, "volume_Å3_per_atom": 24.01, "magnetic_order": "none", "formation_energy_with_spin_orbit_eV_per_atom": -0.686, "band_gap_with_spin_orbit_eV": 0.0, "states_at_fermi_level_with_spin_orbit_per_eV_per_atom": 0.44, "dimensions_of_bonding": 2, "is_polar": false, "nearest_neighbours_Å": {"Hf–Te": 2.93, "Nb–Te": 2.98}, "neighbours": {"Hf": "4 Te at 2.93 Å, 4 Nb at 3.03 Å and 5 Hf (1 at 3.17 and 4 at 3.65 Å)", "Nb": "2 Te at 2.98 Å and 8 Hf at 3.03 Å", "Te": "4 Hf at 2.93 Å and 1 Nb at 2.98 Å"}, "shortest_distances_of_other_pairs_Å": {"Nb–Nb": 3.65}, "lowest_mixture_of_other_formulas": [{"formula": "Hf3Te2", "space_group": "I4/mmm", "share_of_atoms": 0.429, "formation_energy_eV_per_atom": -0.709, "structure_is_from": "the Materials Project"}, {"formula": "Hf5Te8", "space_group": "C2/m", "share_of_atoms": 0.371, "formation_energy_eV_per_atom": -0.935, "structure_is_by_analogy": true}, {"formula": "Nb", "share_of_atoms": 0.2}], "energy_above_that_mixture_meV_per_atom": -39}, "structure": {"cell": {"a": 3.646, "c": 18.064}, "sites": [["Hf", "4e", 0, 0, 0.4122], ["Nb", "2a", 0, 0, 0], ["Te", "4e", 0, 0, 0.1648]], "relaxed_in": "r²SCAN+rVV10", "before_relaxation": {"source": "a calculated one from the Open Quantum Materials Database", "space_group": "I4/mmm", "cell": {"a": 3.663, "c": 18.877}, "sites": [["Hf", "4e", 0, 0, 0.4163], ["Nb", "2a", 0, 0, 0], ["Te", "4e", 0, 0, 0.159]]}}, "notes_on_the_results": {"notes": ["Through its 4 Te, Hf shares edges with 4 Hf, and corners with 4 Hf (Hf–Te–Hf 123°). That count leaves out Nb.", "The strongest bonds, judged by their lengths, form layers, and the shortest contact between those is Te–Te at 4.02 Å.", "No lower state came from starting with parallel or opposed spins. The first, coarse run had moments, which died in the relaxation."]}, "run_times": {"relaxation_and_ground_state": ["The learned potential PET-MAD, first guess at the structure, which DFT may not use (5 atoms): 13 s on 4 vCPUs (Intel Xeon).", "r²SCAN+rVV10 single point, 9 runs: from 4 s (5 atoms, 256 k-points, light settings) to 75 s (10 atoms, 196 k-points, spin-polarised, light settings) on 4 vCPUs, summing to 3.7 min.", "r²SCAN+rVV10 relaxation, 3 runs (5 atoms): from 18 s (288 k-points, spin-polarised, 7 steps) to 62 s (800 k-points, 6 steps) on 4 vCPUs, summing to 1.7 min.", "r²SCAN+rVV10 single point with band energies (5 atoms, 512 k-points, bands at 184 k-points): 13 s on 4 vCPUs (AMD EPYC).", "r²SCAN+rVV10 single point with density of states (5 atoms, 144 k-points, 1,152-point k-mesh for the density of states): 8 s on 4 vCPUs (Intel Xeon 6975P-C).", "r²SCAN+rVV10+SOC single point with density of states (5 atoms, 144 k-points, 1,152-point k-mesh for the density of states): 14 s on 16 vCPUs (AMD EPYC).", "Together these used 27 vCPU-minutes."]}}